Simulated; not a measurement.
{"formula": "Na4BiNp3S8", "space_group": "R-3m", "property": "magnetic ordering temperature, exchange couplings and magnons", "method": {"name": "r²SCAN fit to collinear orders' energies, with a classical Monte Carlo", "program": "The DFT code and UppASD 6.0.2", "known_error": "Our tests had too few crystals with such spins to give its error."}, "notes": ["These values belong to the calculated collinear order, which may well not be the real one, and another order would have others.", "The couplings are from the energies of collinear orders, with the relaxed crystal held. 14 runs were made, in cells of up to 32 atoms. The k-meshes have 24 to 64 points.", "The Curie–Weiss temperature is much rougher than an ordering temperature, and can have the wrong sign where couplings compete.", "With the same couplings, quantum spins S would have mean-field and Curie–Weiss temperatures (S + 1)/S times as large as these classical ones.", "The remaining notes are on the crystal's structure and ground state.", "A partly filled 5f shell has several states in r²SCAN, and a calculation can end in one that is up to 0.1 eV per atom above the lowest, with another gap and another ranking of the magnetic orders.", "The ground state's moments on neptunium are the spins alone, without the orbital moments that spin–orbit coupling brings. The real moments on neptunium, and their order, may be quite different, or they may vanish.", "r²SCAN puts the filled 5f levels of neptunium too high and the empty ones too low, so the real gap may be much wider than r²SCAN's.", "The ground state's two gaps alone don't show whether spin–orbit coupling has inverted the bands.", "With spin–orbit coupling a gap in r²SCAN is usually too narrow, unless the bands are inverted, so it needn't be nearer the real one than the gap without.", "r²SCAN can choose the wrong magnetic order, or give one to a crystal that really has none."], "caution": "Some of these results are doubtful; see the notes after them.", "structure": {"cell": {"a": 8.183, "c": 19.946}, "sites": [["Na", "3a", 0, 0, 0], ["Na", "9e", 0.5, 0, 0], ["Bi", "3b", 0, 0, 0.5], ["Np", "9d", 0.5, 0, 0.5], ["S", "6c", 0, 0, 0.2443], ["S", "18h", 0.1659, 0.8341, 0.0882]], "relaxed_in": "r²SCAN", "starting_structure": "a calculated one from the Alexandria database"}, "values": {"curie_temperature_K": null}, "ground_state": {"method": "r²SCAN", "program": "dft", "energy_above_hull_meV_per_atom": 4, "magnetic_order": "ferromagnetic", "kind_of_order_is_decided_in_this_method": false}, "notes_on_the_results": {"notes": ["The fit is too poor for any of the figures below to be given as a value. Such a misfit comes from couplings of more than two spins, from orbitals that are filled differently in different orders, or from longer couplings than could be fitted.", "They are fitted to E = −Σ J e·e over pairs of unit vectors, so a positive J favours parallel spins. There are 7 couplings, out to 8.2 Å, which take in those of longer bonds. Of the couplings, 5 are too small to tell from none, and taken as none. The fit misses the energies by 3.0 meV per spin, where those energies span 14 meV per spin. The spins are Np 4.0 μB, by the orders' net moments. Spin–orbit coupling is left out, and the functional describes the f moments of Np badly, so what follows may be far from the truth.", "The chief couplings in meV, each with the first atom's number of such neighbours: Np–Np +1.54 (4 at 7.09 Å), +3.90 (2 at 8.18 Å).", "All of one atom's couplings add up to: Np +13.9 meV.", "In the model this order is stable against every small turn, so no spiral, canting or other order lies lower.", "In a classical Monte Carlo (UppASD) it orders at 34 K, against 54 K in mean field. In one direction its order has next to no stiffness, since its layers or chains are hardly coupled or since couplings cancel, and a lone layer or chain of such spins never quite orders. So the Monte Carlo's figure is only an estimate: the temperature at which the order spreads across the finite sample that was simulated, or across one of its layers. Whether and where the real crystal orders would depend on its anisotropy and on quantum fluctuations, which are left out. The Curie–Weiss temperature is +54 K for these classical spins.", "Magnons, by UppASD's linear spin-wave theory without anisotropy: their band is 12 meV wide, and some spins twist almost freely, at least in one direction, so no stiffness is given for the long waves.", "The remaining notes are on the crystal's structure and ground state.", "The magnetic order is undecided, since the lowest states are too close to rank with confidence.", "The gap depends on the order: in r²SCAN and on the same k-points, another state, with opposed spins and no net moment, has a gap that is 0.15 eV wider."]}, "run_times": {"this_property": ["r²SCAN single point, 13 runs (spin-polarised): from 89 s (32 atoms, 36 k-points) to 29 min (32 atoms, 24 k-points) on 16 vCPUs (Intel Xeon), summing to 91 min.", "r²SCAN single point (16 atoms, 4×4×4 k-mesh, spin-polarised): 3.8 min on 4 vCPUs (AMD EPYC).", "UppASD, classical Heisenberg Monte Carlo temperature scan with the model's ground state and spin waves (3 spins and 9 couplings per cell, supercells of some thousands of spins): 28 s on 16 vCPUs (AMD EPYC).", "Together these used 25 vCPU-hours."]}}